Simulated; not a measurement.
{"step": "a step that breaks Ga138–H267 and F268–H269 and forms Ga136–F268, Ga138–H269 and H267–H269, which the search gave in place of Ga–H + HF → Ga–F + H₂", "site": "a dangling bond on Ga, backed by three N", "place": "0.7 Å into the GaN from interface 1, the Ga face, (0001), of GaN under SiO₂", "stack": "SiO₂ on the polar faces of GaN", "model": "The clean cell has 266 atoms and is 11.5 × 11.5 Å in the plane. It repeats 12 Å of GaN and 13 Å of amorphous SiO₂, with no vacuum. In the plane the GaN has r²SCAN's lattice constant (a = 3.184 Å). The film is one small, fully bonded network of about 2.3 g/cm³, which stands in for the glass. Interface 1 has 12 Ga–O bonds to the film. Interface 2 has seven N–Si and four N–Ga bonds to the film, with four Ga atoms in the film beside it. Both faces' bonding was chosen by counting electrons, to fill every bond and to offset the crystal's polarisation. The cell has one threefold Ga atom and three threefold O atoms. The cell is one of 48 networks that were annealed by switching bonds under a model of springs, with six H atoms on chosen sorts of site. The learned potential PET-MAD relaxed the lowest, and r²SCAN chose among eight for a low energy, a clean gap, a small field in the channel and a usual density. The cell was aged until 47 anneals and pushes with PET-MAD proposed nothing that r²SCAN put 0.01 eV lower. r²SCAN then relaxed its atoms and its period. A real interface has many local structures, and this is only one.", "method": "Plane-wave PAW DFT in our DFT code, with waves that fade out about a cutoff of 510 eV and end at 561, the one k-point (¼, ¼, ¼) and 0.01 eV of Gaussian smearing. A model of springs sketched routes for this step, with its possible partners and the sides from which they meet. A learned potential followed those, and proposed 2 routes. The meta-GGA r²SCAN took a single point at each one's top, and relaxed the ends of the lowest 1, with all atoms free in a fixed lattice. It ran a climbing-image nudged elastic band of five inner images on 1 of them. The screened hybrid HSE06 then relaxed that route's ends and band again. The values in the double range-separated hybrid HISS are single points on HSE06's structures. The values in r²SCAN+rVV10 and the GGA RPBE are single points on r²SCAN's structures. The periodic images of each stage's fitted dipole are removed by this study's own model of layered dielectrics. Every functional's start, top and end were solved with a search for lower electronic states. This is one step at one site of one model, and another mechanism can be lower. The energies have no vibrations, tunnelling or temperature.", "known_errors": "Against 10 measured activation energies of H₂'s reaction with dangling bonds and of the H's loss, with zero-point terms, HSE06 was 0.35 eV off on average (16% of their size). That missed our marks, but beat predicting no change between like cases. The others' mean misses were: HISS 0.36 eV (17%), r²SCAN 0.39 eV (18%). At the Si and Ge of a channel, its barriers counted from H₂ in the gas were on average 0.33 eV too low (21%), and its energies to free an H atom 0.48 eV too high (18%). Some of the measured barriers count from H₂ dissolved in the oxide, which could move that first error by 0.1 eV (6%) either way. Those are all in Si, SiGe, SiC or SiO₂, and no other material's, passivant's or step's energy was checked. In 162 cases drawn at random, a wider search from another seed found a top over 0.1 eV lower in r²SCAN for 11, by up to 1.05 eV (65% of its barrier). In 124 cases, VASP's r²SCAN barrier on the same structures differed by 0.01 eV on average (0.9%). A site alone was relaxed once from the clean stack's structure, with no search for lower forms. ", "notes": ["The path was begun for the named step, so a more direct one between these ends can be much lower.", "In HSE06 and r²SCAN the program warned that an end may lie above its minimum, which would make the barrier from it too low.", "In HSE06 the path dips at least 0.09 eV under its start on that side of the top, so the barrier from that dip is higher.", "In HSE06 the path dips at least 0.12 eV under its end on that side of the top, so the barrier from that dip is higher.", "In r²SCAN the path dips at least 0.11 eV under its start on that side of the top, so the barrier from that dip is higher.", "In r²SCAN the path dips at least 0.09 eV under its end on that side of the top, so the barrier from that dip is higher.", "An H lies between its bonds at only one of HSE06's and r²SCAN's tops. So r²SCAN's zero-point terms may not suit the hybrids' barriers, and neither the hybrids' rates nor an isotope ratio is given."], "conventions": "The reaction energy is the end's less the start's. Each is this route's own local minimum, with the reactants or the products side by side, and their lowest form can lie well under it. Atoms keep their numbers in the clean stack, but for added ones and the site's own H, which follow those, and z runs across the layers. Each near atom is given in one periodic image, so a bond may cross the cell's edge. An IAO charge is an atom's charge in our DFT code's intrinsic atomic orbitals.", "bonds_in_HSE06": {"broken": ["Ga138–H267", "F268–H269"], "formed": ["Ga136–F268", "Ga138–H269", "H267–H269"]}, "barrier_eV": {"HSE06": 0.21, "HISS": 0.2, "r²SCAN": 0.18, "r²SCAN+rVV10": 0.18, "RPBE": 0.25}, "reverse_barrier_eV": {"HSE06": 0.06, "HISS": 0.05, "r²SCAN": 0.1, "r²SCAN+rVV10": 0.1, "RPBE": 0.09}, "reaction_energy_eV": {"HSE06": 0.16, "HISS": 0.14, "r²SCAN": 0.08, "r²SCAN+rVV10": 0.08, "RPBE": 0.16}, "eV over the neutral passivated site alone and HF in the gas": {"start": {"HSE06": -0.53, "HISS": -0.58, "r²SCAN": -0.77, "r²SCAN+rVV10": -0.95, "RPBE": -0.21}, "top": {"HSE06": -0.32, "HISS": -0.39, "r²SCAN": -0.6, "r²SCAN+rVV10": -0.77, "RPBE": 0.04}, "end": {"HSE06": -0.38, "HISS": -0.44, "r²SCAN": -0.69, "r²SCAN+rVV10": -0.87, "RPBE": -0.04}}, "eV over the neutral passivated site alone and H₂ in the gas": {"start": {"HSE06": 0.05, "HISS": 0.04, "r²SCAN": 0.03, "r²SCAN+rVV10": -0.08, "RPBE": 0.29}, "top": {"HSE06": 0.26, "HISS": 0.24, "r²SCAN": 0.21, "r²SCAN+rVV10": 0.1, "RPBE": 0.54}, "end": {"HSE06": 0.21, "HISS": 0.18, "r²SCAN": 0.11, "r²SCAN+rVV10": 0.0, "RPBE": 0.45}}, "reaction_energy_between_the_separated_parts_eV": {"HSE06": -0.58, "HISS": -0.62, "r²SCAN": -0.8, "r²SCAN+rVV10": -0.87, "RPBE": -0.49}, "agreement_of_the_functionals": {"spread_of_the_barrier": "0.07 eV, or 33% of HSE06's barrier", "all_give_the_reaction_energy_one_sign": true}, "paths": {"HSE06": {"distance_along_it_angstrom": [0.0, 1.22, 2.55, 3.36, 4.31, 5.34, 6.85], "uncorrected_energy_eV": [0.0, 0.04, -0.09, 0.15, 0.21, 0.03, 0.15], "lengths_angstrom": {"Ga136–F268": [2.72, 2.47, 2.19, 2.1, 1.91, 1.8, 2.03], "Ga138–H267": [1.53, 1.53, 1.53, 1.55, 1.69, 1.97, 1.97], "Ga138–F268": [3.11, 3.18, 3.26, 3.25, 3.04, 3.15, 2.78], "Ga138–H269": [3.17, 3.22, 3.48, 2.82, 2.13, 1.95, 1.95], "H267–H269": [2.26, 2.29, 2.54, 1.78, 0.97, 0.77, 0.77], "F268–H269": [1.01, 0.98, 0.97, 0.95, 1.21, 2.01, 2.03]}}, "r²SCAN": {"distance_along_it_angstrom": [0.0, 1.26, 2.63, 3.57, 4.66, 5.32, 7.03], "uncorrected_energy_eV": [0.0, 0.05, -0.11, 0.17, 0.04, -0.01, 0.08], "lengths_angstrom": {"Ga136–F268": [2.71, 2.41, 2.14, 2.08, 1.81, 1.8, 2.04], "Ga138–H267": [1.53, 1.52, 1.52, 1.56, 1.86, 1.97, 1.97], "Ga138–F268": [3.1, 3.17, 3.22, 3.23, 3.21, 3.19, 2.79], "Ga138–H269": [3.17, 3.2, 3.46, 2.7, 2.04, 1.96, 1.95], "H267–H269": [2.26, 2.27, 2.53, 1.66, 0.79, 0.77, 0.77], "F268–H269": [1.03, 0.99, 1.0, 0.96, 1.66, 2.03, 2.04]}}}, "hydrogen's_vibrations_in_r²SCAN": {"moving_atoms_with_all_others_held": ["H267", "H269"], "harmonic_modes_per_cm": {"start": [542, 696, 966, 1245, 2042, 2145], "top": [66, 509, 665, 788, 1979, 3253], "end": [256, 427, 507, 900, 1024, 3992]}, "note": "The top's unstable mode needs atoms that are held here, so it isn't among these, and the top's zero-point term keeps a mode too many.", "zero_point_energy_to_add_eV": {"barrier": {"H": -0.023, "D": -0.017}, "reverse_barrier": {"H": 0.01, "D": 0.007}, "reaction_energy": {"H": -0.033, "D": -0.023}}}, "electrons_in_HSE06": {"gap of GaN, eV": 3.21, "start": {"iao_charges": {"H267": -0.14, "F268": -0.43, "H269": 0.45, "Ga138": 0.67}}, "top": {"iao_charges": {"H267": -0.12, "F268": -0.44, "H269": 0.31, "Ga138": 0.81}}, "end": {"iao_charges": {"H267": 0.08, "F268": -0.51, "H269": 0.1, "Ga138": 0.89}}}, "ends_in_HSE06": {"start": [{"atom": "H267", "bonds_angstrom": {"Ga138": 1.53}}, {"atom": "F268", "bonds_angstrom": {"H269": 1.005}}, {"atom": "H269", "bonds_angstrom": {"F268": 1.005}}, {"atom": "Ga138", "bonds_angstrom": {"H267": 1.53, "N124": 1.96, "N125": 1.964, "N122": 1.99}, "bond_angles_degrees": [105.5, 105.8, 107.3, 108.2, 114.1, 116.2]}], "end": [{"atom": "H267", "bonds_angstrom": {"H269": 0.771}}, {"atom": "F268", "bonds_angstrom": {"Ga136": 2.029, "Ga137": 2.074}, "bond_angles_degrees": [95.6]}, {"atom": "H269", "bonds_angstrom": {"H267": 0.771, "Ga138": 1.949}, "bond_angles_degrees": [80.3]}, {"atom": "Ga138", "bonds_angstrom": {"N124": 1.881, "N125": 1.896, "N122": 1.901, "H269": 1.949}, "bond_angles_degrees": [95.1, 101.6, 108.7, 112.6, 114.5, 120.6]}]}, "near_atoms_in_HSE06_angstrom": {"start": {"H269": [0.81, -1.03, 0.97], "H267": [0.75, 1.01, 0.0], "F268": [0.45, -1.62, 0.25], "Ga138": [0.74, 0.92, -1.53], "N122": [-1.07, 0.32, -2.1], "O266": [1.52, -0.22, 1.93], "Ga136": [-1.53, -1.55, -1.61], "O226": [-0.94, 0.42, 2.42], "Si198": [0.56, 0.95, 2.63], "O151": [3.09, -0.93, -0.07], "N124": [2.0, -0.36, -2.32], "Ga137": [1.66, -2.07, -1.58], "O259": [0.91, 2.39, 2.02], "N121": [-0.1, -2.74, -2.13], "Si191": [3.1, -0.62, 1.52], "N125": [1.26, 2.68, -2.22], "H155": [-0.27, 3.85, -0.02], "Ga140": [3.75, 0.02, -1.58], "O153": [-2.48, -2.77, -0.15], "Ga141": [-0.08, 3.9, -1.54], "O229": [2.85, 3.31, 0.48], "Ga107": [-1.0, 0.35, -4.12], "Si197": [2.01, 3.59, 1.82], "Ga143": [2.94, 3.18, -1.36], "O263": [2.06, -3.92, 1.7], "Ga109": [2.07, -0.38, -4.22], "N93": [0.75, 0.9, -4.8], "Ga110": [1.24, 2.67, -4.14]}, "top, those over 0.1 Å from the start": {"H269": [0.0, 0.0, 0.0], "H267": [0.61, 0.75, -0.07], "F268": [-0.75, -0.94, 0.09], "Ga138": [0.79, 0.94, -1.73], "N122": [-1.0, 0.44, -2.26], "Ga136": [-1.36, -1.4, -1.66], "O226": [-1.0, 0.37, 2.5], "O151": [2.91, -1.02, -0.11], "N124": [2.08, -0.32, -2.38], "Ga137": [1.83, -2.05, -1.59], "O259": [0.81, 2.35, 1.99], "N121": [0.03, -2.68, -2.08], "Si191": [2.97, -0.69, 1.5], "O153": [-2.76, -3.16, 0.06], "Ga107": [-0.95, 0.41, -4.22], "O263": [1.89, -3.92, 1.68]}, "end, those over 0.1 Å from the start": {"H269": [0.68, 0.65, 0.08], "H267": [0.74, 1.42, 0.05], "F268": [0.16, -1.29, -0.22], "Ga138": [0.74, 0.89, -1.85], "O266": [1.59, -0.08, 2.02], "Ga136": [-1.39, -1.57, -1.5], "O151": [2.97, -0.93, -0.08], "Ga137": [1.61, -2.04, -1.49], "O259": [0.81, 2.42, 2.05], "N121": [-0.07, -2.81, -2.21], "O153": [-2.51, -2.86, -0.09], "O229": [2.77, 3.23, 0.48]}}, "run_times": ["r²SCAN relaxation in our DFT code (266 atoms): 59 s on 16 vCPUs (AMD EPYC).", "r²SCAN single point with a search for lower states in our DFT code, 5 runs (266 to 268 atoms): 150 to 203 s each on 16 vCPUs (AMD EPYC).", "sketches of the reaction's routes from a model of springs: 5 s on 2 vCPUs (AMD EPYC).", "searches for saddles and their ends with a learned potential, and not DFT (268 atoms): 108 s on one shared H100.", "r²SCAN single point in our DFT code, 2 runs (268 atoms): 106 to 111 s each on 16 vCPUs (Intel Xeon).", "r²SCAN relaxation of a reaction's end in our DFT code, 5 runs (266 to 268 atoms): 114 to 237 s each on 16 vCPUs (AMD EPYC, Intel Xeon).", "r²SCAN elastic band in our DFT code (268 atoms): 1,568 s on 16 vCPUs (AMD EPYC).", "HSE06 relaxation in our DFT code (266 atoms): 371 s on 16 vCPUs (AMD EPYC).", "HSE06 single point with a search for lower states in our DFT code (266 atoms): 41 s on one H200.", "HSE06 relaxation of a reaction's end in our DFT code, 2 runs (268 atoms): 403 to 613 s each on 16 vCPUs (AMD EPYC, AMD EPYC 9755).", "HSE06 elastic band in our DFT code (268 atoms): 4,646 s on 32 vCPUs (Intel Xeon).", "HSE06 single point with a search for lower states in our DFT code, 3 runs (268 atoms): 799 to 1,363 s each on 32 vCPUs (AMD EPYC, Intel Xeon).", "HSE06 relaxation of a reaction's end in our DFT code (266 atoms): 17 s on one H100.", "HSE06 single point with a search for lower states in our DFT code (266 atoms): 39 s on one H100.", "HISS single point with a search for lower states in our DFT code, 3 runs (268 atoms): 811 to 939 s each on 32 vCPUs (AMD EPYC).", "HISS single point with a search for lower states in our DFT code (266 atoms): 93 s on one H200.", "HISS single point with a search for lower states in our DFT code (266 atoms): 57 s on one H100.", "RPBE single point with a search for lower states in our DFT code, 5 runs (266 to 268 atoms): 122 to 436 s each on 16 vCPUs (AMD EPYC, Intel Xeon).", "r²SCAN+rVV10 single point with a search for lower states in our DFT code, 5 runs (266 to 268 atoms): 204 to 564 s each on 16 vCPUs (AMD EPYC, Intel Xeon).", "r²SCAN displacements of hydrogen in our DFT code, 3 runs (268 atoms): 484 to 1,031 s each on 16 vCPUs (AMD EPYC, Intel Xeon)."]}